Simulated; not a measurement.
{"series": "Hf0.5Zr0.5O2 with 2n Cr on cation sites and n anion vacancies, in a cell of 32 formula units, stress-free", "what_changes": "the number n", "about": "These values are gathered from the members' own records, and the series may have further members that aren't given here. A pair of members is compared in the methods that have both. The methods disagree on it if two put it in opposite orders, each by more than any stated margin, and it's otherwise too close to tell if one is within that margin. Signs are counted likewise. A percentage is null where the mean size is within the margin. Agreement between methods doesn't show that they're right.", "quantities": [{"quantity": "the monoclinic (P2₁/c) phase's energy over the polar phase's, in meV per formula unit", "methods_and_checks": ["DFT, from structures that the learned potential PET-MAD proposed. Each semilocal functional has its own relaxations, and any other method is a single point on those of r²SCAN+rVV10. The nearest checks against measurements follow, for r²SCAN+rVV10. The tetragonal phase's energy over the monoclinic's at 0 K, against the heats of that change in hot HfO2 and ZrO2: 28% too high on 2 values (mark 30%); the change is 98% off. This missed our marks. Whether the dopants with which one lab found a high remanent polarisation (Y, La, Sr, Ba, Nd, Sm and Er) favour polar over monoclinic HfO2, at 6.25%, more than those with a low one (Al, Ga, In, Mg, Co and Ni): 42 of 42 pairs go the right way. This met our marks. The order within either group wasn't tested. Which way HfO2's phases move with more Y, Sr, Ba, Mg or Ce, against experiment: 5 of 6 go the right way. This met our marks. The wrong one is Mg's."], "members": [{"member": "n = 0 (Hf16Zr16O64)", "r²SCAN+rVV10": -38.9, "r²SCAN": -55.7, "PBEsol": -56.4, "LDA": -44.2, "HSE06": -65.6}, {"member": "n = 1 (Hf15Zr15Cr2O63)", "r²SCAN+rVV10": -35.4, "r²SCAN": -52.7, "PBEsol": -52.3, "LDA": -40.0, "HSE06": -66.4}, {"member": "n = 2 (Hf14Zr14Cr4O62)", "r²SCAN": -58.7, "PBEsol": -58.6, "LDA": -49.6, "HSE06": -66.1}, {"member": "n = 3 (Hf13Zr13Cr6O61)", "r²SCAN": -35.9, "PBEsol": -36.8, "LDA": -28.1, "HSE06": -48.3}]}, {"quantity": "the tetragonal (P4₂/nmc) phase's energy over the polar phase's, in meV per formula unit", "methods_and_checks": ["DFT, from structures that the learned potential PET-MAD proposed. Each semilocal functional has its own relaxations, and any other method is a single point on those of r²SCAN+rVV10. The nearest checks against measurements follow, for r²SCAN+rVV10. The tetragonal phase's energy over the monoclinic's at 0 K, against the heats of that change in hot HfO2 and ZrO2: 28% too high on 2 values (mark 30%); the change is 98% off. This missed our marks. Whether the dopants with which one lab found a high remanent polarisation (Y, La, Sr, Ba, Nd, Sm and Er) favour polar over monoclinic HfO2, at 6.25%, more than those with a low one (Al, Ga, In, Mg, Co and Ni): 42 of 42 pairs go the right way. This met our marks. The order within either group wasn't tested. Which way HfO2's phases move with more Y, Sr, Ba, Mg or Ce, against experiment: 5 of 6 go the right way. This met our marks. The wrong one is Mg's."], "members": [{"member": "n = 0 (Hf16Zr16O64)", "r²SCAN+rVV10": 53.9, "r²SCAN": 56.4, "PBEsol": 50.5, "LDA": 39.2, "HSE06": 54.2}, {"member": "n = 1 (Hf15Zr15Cr2O63)", "note": "A cell that was begun as the Pbcn phase ended nearest to the tetragonal one, 9.8 meV per formula unit lower in r²SCAN+rVV10, and isn't counted. Its own record lists a doubt. The cell that is listed as tetragonal is so only on average. It has distorted with the cell's own period, and only 65% of the Hf and Zr that could have eight bonds keep them. An undistorted tetragonal phase would lie higher.", "r²SCAN": 42.8, "PBEsol": 38.9, "LDA": 34.8, "HSE06": 38.3}, {"member": "n = 2 (Hf14Zr14Cr4O62)", "note": "A cell that was begun as the Pbcn phase ended nearest to the tetragonal one, 19.5 meV per formula unit lower in r²SCAN+rVV10, and isn't counted. Its own record lists a doubt. The cell that is listed as tetragonal is so only on average. It has distorted with the cell's own period, and only 57% of the Hf and Zr that could have eight bonds keep them. An undistorted tetragonal phase would lie higher.", "r²SCAN": 20.6, "PBEsol": 13.8, "LDA": 4.0, "HSE06": 18.3}, {"member": "n = 3 (Hf13Zr13Cr6O61)", "note": "Its own record lists a doubt. The cell that is listed as tetragonal is so only on average. It has distorted with the cell's own period, and only 37% of the Hf and Zr that could have eight bonds keep them. An undistorted tetragonal phase would lie higher. In the tetragonal phase the DFT code warned of lower_energy_magnetic_state.", "r²SCAN": 3.1, "PBEsol": 1.5, "LDA": -2.8, "HSE06": -0.9}]}, {"quantity": "the polar phase's gap, in eV", "methods_and_checks": ["DFT, from structures that the learned potential PET-MAD proposed. Each semilocal functional has its own relaxations, and any other method is a single point on those of r²SCAN+rVV10. The gap counts a defect's level. The nearest checks against measurements follow. The HSE06 gap, against a film of Hf0.5Zr0.5O2: 6% too high on 1 value (mark 10%). This met our marks."], "members": [{"member": "n = 0 (Hf16Zr16O64)", "r²SCAN+rVV10": 4.58, "r²SCAN": 4.58, "PBEsol": 4.03, "LDA": 4.05, "HSE06": 5.72}, {"member": "n = 1 (Hf15Zr15Cr2O63)", "r²SCAN+rVV10": 2.66, "r²SCAN": 2.62, "PBEsol": 1.55, "LDA": 1.44, "HSE06": 4.47}, {"member": "n = 2 (Hf14Zr14Cr4O62)", "r²SCAN+rVV10": 2.13, "r²SCAN": 2.17, "PBEsol": 1.11, "LDA": 0.91, "HSE06": 3.94}, {"member": "n = 3 (Hf13Zr13Cr6O61)", "r²SCAN+rVV10": 2.01, "r²SCAN": 1.99, "PBEsol": 0.88, "LDA": 0.68, "HSE06": 3.89}], "agreement": {"margin": 0.03, "all methods": {"on_each_member's_sign": {"agree": 4, "disagree": 0}, "on_each_pair's_order": {"agree": 6, "disagree": 0}}, "r²SCAN against r²SCAN+rVV10": {"on_each_member's_sign": {"agree": 4, "disagree": 0}, "on_each_pair's_order": {"agree": 6, "disagree": 0}, "mean_difference": -0.005, "mean_absolute_difference_as_percent_of_the_mean_size": 0.9, "mean_absolute_difference_in_changes_between_members_as_percent_of_their_mean_size": 3.2}, "PBEsol against r²SCAN+rVV10": {"on_each_member's_sign": {"agree": 4, "disagree": 0}, "on_each_pair's_order": {"agree": 6, "disagree": 0}, "mean_difference": -0.952, "mean_absolute_difference_as_percent_of_the_mean_size": 33.5, "mean_absolute_difference_in_changes_between_members_as_percent_of_their_mean_size": 22.2}, "LDA against r²SCAN+rVV10": {"on_each_member's_sign": {"agree": 4, "disagree": 0}, "on_each_pair's_order": {"agree": 6, "disagree": 0}, "mean_difference": -1.07, "mean_absolute_difference_as_percent_of_the_mean_size": 37.8, "mean_absolute_difference_in_changes_between_members_as_percent_of_their_mean_size": 29.1}, "HSE06 against r²SCAN+rVV10": {"on_each_member's_sign": {"agree": 4, "disagree": 0}, "on_each_pair's_order": {"agree": 6, "disagree": 0}, "mean_difference": 1.66, "mean_absolute_difference_as_percent_of_the_mean_size": 58.3, "mean_absolute_difference_in_changes_between_members_as_percent_of_their_mean_size": 26.9}}}, {"quantity": "the barrier to uniform reversal by the tetragonal structure, in meV per formula unit", "methods_and_checks": ["DFT, from structures that the learned potential PET-MAD proposed. Each semilocal functional has its own relaxations, and any other method is a single point on those of r²SCAN+rVV10. A barrier is its top over the starting state, so it leaves out the larger climb from any lower structure on the way. Barriers have no measured values. The nearest checks against measurements follow, for r²SCAN+rVV10. The steepest slope of a uniform reversal's energy against its polarisation, on the route where it's least, against the coercive fields along c of (111) HfO2 films with Ce, Y or Zr: 7.7 times as large on 5 values (mark 50%). This missed our marks. Films switch by nuclei and moving walls."], "members": [{"member": "n = 0 (Hf16Zr16O64)", "r²SCAN+rVV10": 62.2, "r²SCAN": 61.1, "PBEsol": 59.2, "LDA": 56.9, "HSE06": 59.4}, {"member": "n = 1 (Hf15Zr15Cr2O63)", "note": "Its own record lists a doubt. In PBEsol, the top of the route by the tetragonal structure didn't settle, so it has no value there.", "r²SCAN+rVV10": 74.6, "r²SCAN": 64.5, "LDA": 74.2, "HSE06": 67.9}, {"member": "n = 2 (Hf14Zr14Cr4O62)", "note": "No value, for a reason that its own record gives."}, {"member": "n = 3 (Hf13Zr13Cr6O61)", "note": "No value, for a reason that its own record gives."}], "agreement": {"margin": 2.0, "all methods": {"on_each_member's_sign": {"agree": 2, "disagree": 0}, "on_each_pair's_order": {"agree": 1, "disagree": 0}}, "r²SCAN against r²SCAN+rVV10": {"on_each_member's_sign": {"agree": 2, "disagree": 0}, "on_each_pair's_order": {"agree": 1, "disagree": 0}, "mean_difference": -5.6, "mean_absolute_difference_as_percent_of_the_mean_size": 8.2, "mean_absolute_difference_in_changes_between_members_as_percent_of_their_mean_size": 72.6}, "LDA against r²SCAN+rVV10": {"on_each_member's_sign": {"agree": 2, "disagree": 0}, "on_each_pair's_order": {"agree": 1, "disagree": 0}, "mean_difference": -2.85, "mean_absolute_difference_as_percent_of_the_mean_size": 4.2, "mean_absolute_difference_in_changes_between_members_as_percent_of_their_mean_size": 39.5}, "HSE06 against r²SCAN+rVV10": {"on_each_member's_sign": {"agree": 2, "disagree": 0}, "on_each_pair's_order": {"agree": 1, "disagree": 0}, "mean_difference": -4.75, "mean_absolute_difference_as_percent_of_the_mean_size": 6.9, "mean_absolute_difference_in_changes_between_members_as_percent_of_their_mean_size": 31.5}}}, {"quantity": "the barrier to uniform reversal across the cation planes, in meV per formula unit", "methods_and_checks": ["DFT, from structures that the learned potential PET-MAD proposed. Each semilocal functional has its own relaxations, and any other method is a single point on those of r²SCAN+rVV10. A barrier is its top over the starting state, so it leaves out the larger climb from any lower structure on the way. Barriers have no measured values. The nearest checks against measurements follow, for r²SCAN+rVV10. The steepest slope of a uniform reversal's energy against its polarisation, on the route where it's least, against the coercive fields along c of (111) HfO2 films with Ce, Y or Zr: 7.7 times as large on 5 values (mark 50%). This missed our marks. Films switch by nuclei and moving walls."], "members": [{"member": "n = 0 (Hf16Zr16O64)", "r²SCAN+rVV10": 148.2, "r²SCAN": 161.8, "PBEsol": 152.4, "LDA": 148.3, "HSE06": 181.5}, {"member": "n = 1 (Hf15Zr15Cr2O63)", "r²SCAN+rVV10": 187.9, "r²SCAN": 203.5, "PBEsol": 185.4, "LDA": 178.3, "HSE06": 221.9}, {"member": "n = 2 (Hf14Zr14Cr4O62)", "r²SCAN+rVV10": 179.8, "r²SCAN": 195.7, "PBEsol": 176.3, "LDA": 168.2, "HSE06": 214.5}, {"member": "n = 3 (Hf13Zr13Cr6O61)", "note": "Its own record lists a doubt. In images of the route across the cation planes, the DFT code warned of lower_energy_magnetic_state.", "r²SCAN+rVV10": 193.6, "r²SCAN": 198.8, "PBEsol": 192.0, "LDA": 185.4, "HSE06": 224.0}], "agreement": {"margin": 2.0, "all methods": {"on_each_member's_sign": {"agree": 4, "disagree": 0}, "on_each_pair's_order": {"agree": 5, "disagree": 1}}, "r²SCAN against r²SCAN+rVV10": {"on_each_member's_sign": {"agree": 4, "disagree": 0}, "on_each_pair's_order": {"agree": 5, "disagree": 1}, "mean_difference": 12.6, "mean_absolute_difference_as_percent_of_the_mean_size": 7.1, "mean_absolute_difference_in_changes_between_members_as_percent_of_their_mean_size": 23.6}, "PBEsol against r²SCAN+rVV10": {"on_each_member's_sign": {"agree": 4, "disagree": 0}, "on_each_pair's_order": {"agree": 6, "disagree": 0}, "mean_difference": -0.85, "mean_absolute_difference_as_percent_of_the_mean_size": 1.7, "mean_absolute_difference_in_changes_between_members_as_percent_of_their_mean_size": 16.6}, "LDA against r²SCAN+rVV10": {"on_each_member's_sign": {"agree": 4, "disagree": 0}, "on_each_pair's_order": {"agree": 6, "disagree": 0}, "mean_difference": -7.32, "mean_absolute_difference_as_percent_of_the_mean_size": 4.2, "mean_absolute_difference_in_changes_between_members_as_percent_of_their_mean_size": 25.3}, "HSE06 against r²SCAN+rVV10": {"on_each_member's_sign": {"agree": 4, "disagree": 0}, "on_each_pair's_order": {"agree": 6, "disagree": 0}, "mean_difference": 33.1, "mean_absolute_difference_as_percent_of_the_mean_size": 18.7, "mean_absolute_difference_in_changes_between_members_as_percent_of_their_mean_size": 9.4}}}, {"quantity": "the barrier on the lowest free path found, in meV per formula unit", "methods_and_checks": ["DFT, from structures that the learned potential PET-MAD proposed. Each semilocal functional has its own relaxations, and any other method is a single point on those of r²SCAN+rVV10. A barrier is its top over the starting state, so it leaves out the larger climb from any lower structure on the way. On a free path the rows of atoms needn't reverse in step, so its barrier depends on the cell's size. The main method is r²SCAN+rVV10. The other methods have only the saddle that is highest in the main one. Barriers have no measured values. The nearest checks against measurements follow, for r²SCAN+rVV10. The steepest slope of a uniform reversal's energy against its polarisation, on the route where it's least, against the coercive fields along c of (111) HfO2 films with Ce, Y or Zr: 7.7 times as large on 5 values (mark 50%). This missed our marks. Films switch by nuclei and moving walls."], "members": [{"member": "n = 0 (Hf16Zr16O64)", "r²SCAN+rVV10": 56.8, "r²SCAN": 61.4, "PBEsol": 56.3, "LDA": 55.9}, {"member": "n = 1 (Hf15Zr15Cr2O63)", "note": "Its own record lists a doubt. The free path's top lies at 0.21 eV a cell in PET-MAD and 1.29 in r²SCAN+rVV10, where an atom has moved 0.43 Å from the path. So the search is a poor guide here, and it wasn't tested that this saddle still joins the two states.", "r²SCAN": 38.8, "PBEsol": 37.7, "LDA": 36.4, "HSE06": 37.2}, {"member": "n = 2 (Hf14Zr14Cr4O62)", "note": "Its own record lists a doubt. In PET-MAD the free path passes through a structure 26 meV per formula unit below both polar states. The barrier that is given counts from the start, and the climb out of that structure is larger. r²SCAN+rVV10 found no saddle near the free path's top, which was only relaxed across PET-MAD's path, and wasn't relaxed in other functionals. The free path's top lies at -0.56 eV a cell in PET-MAD and 0.33 in r²SCAN+rVV10, where an atom has moved 0.31 Å from the path. So the search is a poor guide here, and it wasn't tested that this saddle still joins the two states.", "HSE06": 8.0}, {"member": "n = 3 (Hf13Zr13Cr6O61)", "note": "Not every route had a reversed state to search towards. Its own record lists a doubt. r²SCAN+rVV10 found no saddle near the free path's top, which was only relaxed across PET-MAD's path, and wasn't relaxed in other functionals. The free path's top lies at 0.17 eV a cell in PET-MAD and 2.68 in r²SCAN+rVV10, where an atom has moved 0.45 Å from the path. So the search is a poor guide here, and it wasn't tested that this saddle still joins the two states.", "HSE06": 87.5}]}, {"quantity": "the polarisation that reverses by the tetragonal structure, in μC/cm²", "methods_and_checks": ["DFT, from structures that the learned potential PET-MAD proposed. Each semilocal functional has its own relaxations, and any other method is a single point on those of r²SCAN+rVV10. The nearest checks against measurements follow, for r²SCAN+rVV10. The polarisation by the tetragonal route, against spontaneous ones inferred from Y-doped HfO2 films: 12% off on 3 values (mark 20%). This met our marks. That polarisation, against √3 times the remanent one of (111) HfO2 films with Ce, Y or Zr: 2.1 times as large on 5 values (mark 20%); the changes are 46% off; 2 of 2 go the right way. This missed our marks. A remanent value counts only the part of a film that is polar and switches."], "members": [{"member": "n = 0 (Hf16Zr16O64)", "r²SCAN+rVV10": 53.8, "r²SCAN": 52.0, "PBEsol": 54.5, "LDA": 56.7}, {"member": "n = 1 (Hf15Zr15Cr2O63)", "r²SCAN+rVV10": 48.2, "r²SCAN": 45.7, "PBEsol": 48.6, "LDA": 51.0}, {"member": "n = 2 (Hf14Zr14Cr4O62)", "r²SCAN+rVV10": 43.3, "r²SCAN": 40.2, "PBEsol": 43.4}, {"member": "n = 3 (Hf13Zr13Cr6O61)", "r²SCAN+rVV10": 38.4, "r²SCAN": 34.5, "LDA": 41.5}]}, {"quantity": "the polarisation that reverses across the cation planes, in μC/cm²", "methods_and_checks": ["DFT, from structures that the learned potential PET-MAD proposed. Each semilocal functional has its own relaxations, and any other method is a single point on those of r²SCAN+rVV10. The nearest checks against measurements follow, for r²SCAN+rVV10. The polarisation by the tetragonal route, against spontaneous ones inferred from Y-doped HfO2 films: 12% off on 3 values (mark 20%). This met our marks. That polarisation, against √3 times the remanent one of (111) HfO2 films with Ce, Y or Zr: 2.1 times as large on 5 values (mark 20%); the changes are 46% off; 2 of 2 go the right way. This missed our marks. A remanent value counts only the part of a film that is polar and switches."], "members": [{"member": "n = 0 (Hf16Zr16O64)", "r²SCAN+rVV10": 67.3, "r²SCAN": 68.5, "PBEsol": 67.0, "LDA": 66.7}, {"member": "n = 1 (Hf15Zr15Cr2O63)", "r²SCAN+rVV10": 73.7, "r²SCAN": 75.3, "PBEsol": 73.7, "LDA": 73.5}, {"member": "n = 2 (Hf14Zr14Cr4O62)", "r²SCAN+rVV10": 77.8, "r²SCAN": 79.2, "PBEsol": 78.0, "LDA": 78.0}, {"member": "n = 3 (Hf13Zr13Cr6O61)", "note": "Its own record lists a doubt. In images of the route across the cation planes, the DFT code warned of lower_energy_magnetic_state.", "r²SCAN+rVV10": 80.7, "r²SCAN": 81.7, "PBEsol": 80.9}], "agreement": {"margin": 0.3, "all methods": {"on_each_member's_sign": {"agree": 4, "disagree": 0}, "on_each_pair's_order": {"agree": 6, "disagree": 0}}, "r²SCAN against r²SCAN+rVV10": {"on_each_member's_sign": {"agree": 4, "disagree": 0}, "on_each_pair's_order": {"agree": 6, "disagree": 0}, "mean_difference": 1.3, "mean_absolute_difference_as_percent_of_the_mean_size": 1.7, "mean_absolute_difference_in_changes_between_members_as_percent_of_their_mean_size": 4.5}, "PBEsol against r²SCAN+rVV10": {"on_each_member's_sign": {"agree": 4, "disagree": 0}, "on_each_pair's_order": {"agree": 6, "disagree": 0}, "mean_difference": 0.025, "mean_absolute_difference_as_percent_of_the_mean_size": 0.2, "mean_absolute_difference_in_changes_between_members_as_percent_of_their_mean_size": 3.8}, "LDA against r²SCAN+rVV10": {"on_each_member's_sign": {"agree": 3, "disagree": 0}, "on_each_pair's_order": {"agree": 3, "disagree": 0}, "mean_difference": -0.2, "mean_absolute_difference_as_percent_of_the_mean_size": 0.5, "mean_absolute_difference_in_changes_between_members_as_percent_of_their_mean_size": 7.6}}}]}